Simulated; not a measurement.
{"material": "amorphous SiO₂/largely crystalline HfO₂ with an oxide layer of Ho, at 3.6×10¹⁴ cations/cm²", "family": "thinner and thicker dipole layers between amorphous silica and largely crystalline hafnia", "design": {"dopant": "Ho", "codopant": null, "share": 50, "cations": 4}, "added_cations_1e14_per_cm2": {"Ho": 3.63}, "method": "Learned potentials made this structure. NEP89 quenched the two films, and PET-MAD relaxed them, and then, with every mass set to 25 u, melted the middle of the stack at 5000 K, held it at 3200 K for 4.5 ps, cooled it to 1400 K in 9 ps and then to 100 K, and relaxed it. r²SCAN in our DFT code at 500 eV (PAW, Γ point, dipole correction) then relaxed it for up to 12 steps, towards 0.12 eV/Å. Atoms tagged 0 stayed where the potentials put them, and those tagged 2 moved as one body. The undoped stacks' and crystalline oxides' values were calculated beforehand in our DFT code, with the same PAW files. A threshold shift is the vacuum step of a blank, which is the same stack with a layer of HfO₂, less this stack's. The learned potential is poor for open 4f shells, so it melted Y in place of Ho, and only the DFT relaxation tells the two apart. There Ho is trivalent, with its 4f electrons held in the core, so their levels are left out of the gap. The blank's layer has as many cations as this one. What HSE06 adds to the blank is taken from a blank with eight. No cell was tested for whether bonds still join the silica to the hafnia.", "check_against_measurements": "At this dose the method failed its check. With La, Al and Y, mean shifts from the blank were 0.165 V off, where predicting no shift gives 0.166, though the three came out in the measured order. From the stack with no layer, which wasn't the check's zero, they were 0.05 V off. The measured values were interpolated or scaled from other doses, and the other elements and quantities are unchecked at this one. No measured shift was compared for Ho.", "limits": "There is no silicon channel, gate metal or fixed charge, and the layer was put at the interface by hand. The potentials have no explicit long-range electrostatics. PET-MAD's energies favour large dipoles more than r²SCAN's do, so it probably exaggerates differences between layers. The slab's free faces can set its gap. The melt's height is fixed by an assumed volume for each oxide, which the added thickness mostly repeats.", "note": "This is one small glass. Its step scatters from glass to glass by 0.6 to 1.2 V, depending on the layer, so only the mean of many is a prediction. A state's shares are as our DFT code divides it among the atoms, and another division would give other shares.", "caution": "Some of these results are doubtful; see the notes after them.", "zero_of_the_shifts": "The blank only adds HfO₂ to HfO₂, which should shift nothing, yet its vacuum step lies 0.21 ± 0.05 V from that of the stack with no layer, for an unknown cause. So the zero of these shifts is unsure by about that much, and those from the blank were mostly more negative than the measured ones. This layer's mean shift is negative from the blank and positive from the stack with no layer, so the calculation doesn't show which way it moves a threshold.", "threshold_shift_of_all_cells_V": {"mean": -0.063, "standard_error": 0.062, "cells": 128, "mean_from_the_stack_with_no_layer": 0.15}, "r2SCAN": {"vacuum_step_hafnia_less_silica_eV": -2.814, "slab_gap_eV": 3.363, "highest_filled_state_shares": {"O": 0.96, "Si": 0.03, "Hf": 0.0, "Ho": 0.0}, "lowest_empty_state_shares": {"O": 0.4, "Si": 0.0, "Hf": 0.6, "Ho": 0.0}, "threshold_shift_V": 0.929, "largest_force_left_eV_per_angstrom": 0.096, "dopants": {"Ho": {"effective_coordination_number": 4.85, "oxygen_bond_angstrom": 2.236, "share_of_its_oxygens_on_Si": 0.9, "share_of_its_oxygens_on_Hf": 0.57}}, "Si_O_Si_bridges": 35, "oxygens_on_one_Si": 26, "O_O_bonds": 0}, "structure_from_the_learned_potentials": {"cell_angstrom": [10.5, 10.5, 29.0], "elements": "O O Si O Si Si Si O O O O Si O O O O O O O Si O Si O Si O Si Si O O Si O Si O O O O O Si O O Si O Si Si O O Si O O O O Si Si O O O Si O Si O O O O O O O O Si O Si Si O Hf O O Hf O Hf O O Hf O Hf O O O O O Hf Hf O O Hf O O O O Hf O O Hf O O O O O O O Hf Hf O O O O Hf O Hf O Hf Hf O O Hf Hf Hf O O Hf O O Hf O Hf O O O O Hf O Hf O O O O Ho O O O Ho O Ho O O Ho", "tags": "0111000110110110100101010110110110111100010001011111101100011000100111012211111112222121122112112121121111221221212222211222112122222111221121211111111111", "positions_angstrom": [[1.367, 3.552, 9.465], [2.805, 5.34, 10.837], [6.99, 4.662, 10.014], [4.679, 3.524, 12.84], [2.68, 0.043, 7.67], [1.785, 3.06, 7.969], [7.221, 2.867, 6.354], [4.204, 6.195, 12.845], [8.984, 9.36, 11.374], [1.906, 1.447, 7.902], [6.402, 8.956, 11.804], [3.015, 6.656, 11.789], [5.672, 4.278, 9.057], [2.947, 5.546, 16.829], [3.124, 2.619, 11.067], [3.459, 10.0, 9.016], [4.602, 0.833, 12.483], [0.466, 3.497, 7.044], [2.461, 7.602, 8.996], [3.834, 2.204, 12.463], [6.526, 1.433, 5.953], [1.882, 6.787, 16.633], [8.234, 2.994, 7.706], [7.448, 9.846, 11.03], [9.153, 5.465, 6.976], [5.385, 4.994, 12.824], [8.467, 2.029, 11.073], [6.089, 9.77, 7.187], [7.304, 0.94, 11.353], [7.402, 8.606, 14.994], [8.081, 5.749, 9.295], [10.269, 10.259, 10.856], [9.665, 1.189, 10.274], [5.876, 3.805, 6.567], [2.626, 9.671, 13.956], [0.591, 0.066, 12.217], [6.326, 5.16, 11.459], [2.086, 3.87, 10.872], [10.291, 7.312, 8.289], [7.688, 7.738, 7.764], [4.943, 3.433, 7.878], [8.827, 8.011, 14.476], [8.811, 6.591, 8.097], [9.366, 3.856, 6.824], [3.839, 0.305, 6.522], [3.73, 8.047, 11.13], [5.399, 0.698, 6.919], [1.059, 3.754, 12.097], [8.122, 3.301, 16.097], [5.974, 5.144, 14.31], [1.671, 7.162, 12.45], [9.54, 4.236, 16.093], [6.739, 3.449, 16.992], [5.242, 8.067, 8.977], [7.869, 3.34, 10.353], [2.601, 1.91, 13.655], [3.756, 8.474, 9.548], [8.5, 3.417, 5.434], [6.584, 8.789, 8.354], [7.061, 10.136, 14.553], [0.608, 6.6, 17.714], [1.533, 9.385, 7.374], [3.312, 3.668, 7.667], [7.314, 9.8, 9.403], [9.914, 1.053, 14.779], [0.505, 9.265, 9.766], [5.182, 1.82, 8.109], [0.299, 0.368, 15.959], [9.06, 2.47, 12.513], [2.848, 0.591, 14.685], [1.046, 8.33, 8.552], [5.973, 7.886, 14.763], [8.523, 9.626, 22.031], [5.025, 0.562, 23.558], [6.242, 4.977, 17.174], [9.685, 7.59, 16.407], [8.996, 5.732, 16.226], [3.688, 8.472, 18.793], [8.639, 4.587, 19.946], [2.366, 6.974, 19.454], [10.297, 3.408, 19.36], [10.27, 5.494, 21.75], [1.518, 4.375, 22.035], [3.273, 0.238, 21.747], [3.271, 5.486, 21.74], [7.611, 7.016, 18.977], [10.273, 0.244, 21.739], [6.98, 0.426, 17.926], [0.278, 2.485, 13.376], [6.773, 6.962, 23.132], [1.521, 0.56, 23.56], [0.978, 6.945, 15.308], [6.906, 8.814, 18.66], [1.518, 3.002, 23.509], [9.88, 8.67, 18.347], [8.256, 9.948, 19.92], [5.018, 3.004, 23.513], [4.906, 0.566, 17.315], [3.27, 2.96, 21.553], [4.794, 6.702, 18.566], [7.045, 1.43, 19.752], [8.52, 5.814, 23.566], [2.8, 8.08, 16.971], [9.019, 1.808, 19.579], [1.05, 1.643, 19.469], [3.252, 0.121, 18.393], [10.271, 8.217, 21.552], [6.772, 8.215, 21.548], [6.764, 5.272, 19.239], [10.272, 6.964, 23.137], [5.022, 5.813, 23.554], [4.996, 4.564, 19.969], [10.273, 2.968, 21.552], [7.035, 3.196, 18.577], [3.273, 6.959, 23.128], [3.272, 8.212, 21.544], [10.273, 1.71, 23.133], [6.774, 0.243, 21.741], [6.773, 1.708, 23.137], [3.086, 1.813, 19.587], [7.793, 8.601, 16.643], [8.523, 0.561, 23.559], [1.522, 9.626, 22.03], [3.272, 1.709, 23.137], [0.465, 7.527, 19.564], [5.097, 1.519, 19.419], [8.521, 8.256, 23.505], [3.311, 5.165, 18.919], [5.021, 8.254, 23.502], [8.524, 3.002, 23.507], [5.021, 4.371, 22.034], [6.773, 5.49, 21.743], [8.522, 4.378, 22.037], [1.478, 4.475, 19.914], [5.269, 9.302, 19.897], [10.275, 3.762, 17.458], [1.524, 8.254, 23.503], [5.023, 9.625, 22.031], [1.283, 9.378, 19.89], [10.164, 0.124, 19.193], [1.524, 5.813, 23.561], [9.909, 0.713, 17.275], [6.767, 2.964, 21.556], [1.782, 0.968, 15.879], [5.036, 6.269, 15.846], [0.264, 9.292, 15.743], [10.378, 3.793, 14.801], [5.247, 9.089, 17.408], [4.974, 9.411, 13.242], [4.282, 0.476, 15.406], [7.951, 1.03, 15.876], [5.907, 2.231, 16.384], [3.27, 3.224, 18.335], [0.653, 8.632, 13.537]]}, "structure_after_r2SCAN": {"cell_angstrom": [10.5, 10.5, 29.0], "elements": "O O Si O Si Si Si O O O O Si O O O O O O O Si O Si O Si O Si Si O O Si O Si O O O O O Si O O Si O Si Si O O Si O O O O Si Si O O O Si O Si O O O O O O O O Si O Si Si O Hf O O Hf O Hf O O Hf O Hf O O O O O Hf Hf O O Hf O O O O Hf O O Hf O O O O O O O Hf Hf O O O O Hf O Hf O Hf Hf O O Hf Hf Hf O O Hf O O Hf O Hf O O O O Hf O Hf O O O O Ho O O O Ho O Ho O O Ho", "tags": "0111000110110110100101010110110110111100010001011111101100011000100111012211111112222121122112112121121111221221212222211222112122222111221121211111111111", "positions_angstrom": [[1.367, 3.552, 9.465], [3.017, 5.343, 10.694], [6.994, 4.674, 9.977], [4.838, 3.44, 12.72], [2.68, 0.043, 7.67], [1.785, 3.06, 7.969], [7.221, 2.867, 6.354], [4.256, 6.126, 12.83], [9.089, 9.451, 11.386], [1.906, 1.447, 7.902], [6.55, 8.893, 11.772], [3.116, 6.608, 11.723], [5.672, 4.278, 9.057], [3.21, 5.594, 16.516], [3.305, 2.629, 10.866], [3.459, 10.0, 9.016], [4.717, 0.744, 12.23], [0.466, 3.497, 7.044], [2.461, 7.602, 8.996], [3.999, 2.145, 12.251], [6.526, 1.433, 5.953], [2.107, 6.798, 16.344], [8.234, 2.994, 7.706], [7.533, 9.858, 11.014], [9.153, 5.465, 6.976], [5.466, 4.941, 12.755], [8.501, 2.053, 10.973], [6.089, 9.77, 7.187], [7.387, 0.946, 11.36], [7.606, 8.585, 14.718], [8.081, 5.749, 9.295], [10.312, 10.359, 10.755], [9.652, 1.214, 10.103], [5.876, 3.805, 6.567], [2.709, 9.627, 13.712], [0.704, 0.259, 12.051], [6.372, 5.208, 11.411], [2.266, 3.892, 10.759], [10.291, 7.312, 8.289], [7.688, 7.738, 7.764], [4.943, 3.433, 7.878], [9.033, 7.994, 14.196], [8.811, 6.591, 8.097], [9.366, 3.856, 6.824], [3.839, 0.305, 6.522], [3.816, 8.047, 11.134], [5.399, 0.698, 6.919], [1.323, 3.816, 12.036], [8.341, 3.302, 15.718], [6.1, 5.068, 14.22], [1.724, 7.1, 12.278], [9.777, 4.199, 15.768], [6.979, 3.452, 16.633], [5.242, 8.067, 8.977], [7.835, 3.334, 10.295], [2.77, 1.854, 13.434], [3.756, 8.474, 9.548], [8.5, 3.417, 5.434], [6.584, 8.789, 8.354], [7.254, 10.128, 14.361], [0.855, 6.527, 17.434], [1.533, 9.385, 7.374], [3.312, 3.668, 7.667], [7.314, 9.8, 9.403], [10.117, 1.031, 14.528], [0.505, 9.265, 9.766], [5.182, 1.82, 8.109], [0.495, 0.34, 15.692], [9.219, 2.536, 12.333], [3.003, 0.535, 14.438], [1.046, 8.33, 8.552], [6.172, 7.873, 14.509], [8.898, 9.624, 21.693], [5.4, 0.56, 23.22], [6.485, 4.966, 16.913], [9.906, 7.552, 16.137], [9.234, 5.696, 15.933], [3.908, 8.519, 18.528], [9.02, 4.552, 19.624], [2.653, 6.926, 19.186], [10.66, 3.34, 19.02], [10.646, 5.492, 21.411], [1.894, 4.373, 21.697], [3.648, 0.236, 21.408], [3.646, 5.484, 21.402], [7.932, 6.975, 18.654], [10.648, 0.242, 21.4], [7.264, 0.376, 17.599], [0.481, 2.412, 13.093], [7.148, 6.96, 22.793], [1.896, 0.558, 23.221], [1.193, 6.973, 15.034], [7.169, 8.769, 18.354], [1.893, 3.001, 23.171], [10.202, 8.647, 18.051], [8.578, 9.9, 19.58], [5.393, 3.002, 23.175], [5.181, 0.534, 16.979], [3.646, 2.958, 21.215], [5.034, 6.755, 18.205], [7.378, 1.396, 19.391], [8.895, 5.812, 23.227], [2.951, 8.125, 16.758], [9.359, 1.772, 19.327], [1.398, 1.604, 19.093], [3.562, 0.162, 18.1], [10.646, 8.215, 21.214], [7.147, 8.213, 21.21], [7.172, 5.2, 18.923], [10.648, 6.962, 22.799], [5.397, 5.811, 23.216], [5.372, 4.6, 19.639], [10.648, 2.966, 21.213], [7.404, 3.152, 18.197], [3.648, 6.957, 22.79], [3.647, 8.21, 21.206], [10.649, 1.709, 22.795], [7.149, 0.241, 21.403], [7.148, 1.707, 22.798], [3.429, 1.891, 19.249], [8.011, 8.516, 16.367], [8.898, 0.559, 23.221], [1.897, 9.624, 21.692], [3.648, 1.707, 22.799], [0.766, 7.489, 19.251], [5.424, 1.527, 19.106], [8.897, 8.254, 23.166], [3.663, 5.196, 18.579], [5.396, 8.252, 23.164], [8.899, 3.0, 23.168], [5.397, 4.369, 21.696], [7.148, 5.488, 21.405], [8.898, 4.376, 21.698], [1.861, 4.383, 19.587], [5.577, 9.305, 19.595], [10.484, 3.715, 17.147], [1.899, 8.252, 23.165], [5.398, 9.623, 21.692], [1.664, 9.332, 19.552], [10.496, 0.09, 18.882], [1.899, 5.811, 23.222], [10.116, 0.695, 17.01], [7.142, 2.962, 21.218], [1.989, 0.91, 15.672], [5.265, 6.33, 15.677], [0.426, 9.274, 15.466], [10.658, 3.738, 14.536], [5.486, 9.063, 17.12], [5.036, 9.347, 13.084], [4.468, 0.373, 15.098], [8.184, 1.043, 15.58], [6.149, 2.208, 16.078], [3.668, 3.256, 17.961], [0.725, 8.632, 13.267]]}, "notes_on_the_results": {"known_limit": "Where our DFT code holds a lanthanide's 4f shell in the core, it uses pslibrary's PAW files with an added f projector. That projector was set by agreement with VASP, so a repeat in VASP isn't wholly independent. "}, "run_times": ["melt and quench of 2 cells with the learned potential PET-MAD, 64 runs (154 atoms): 1,901 to 5,498 s each on 4 vCPUs (AMD EPYC, Intel Xeon).", "r²SCAN relaxation in our DFT code, 128 runs (154 atoms): 103 to 530 s each on 16 vCPUs (AMD EPYC, Intel Xeon).", "HSE06 single point in our DFT code, 4 runs (154 atoms): 610 to 1,066 s each on 16 vCPUs (AMD EPYC, Intel Xeon)."]}